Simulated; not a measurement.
{"formula": "LaY2Mg", "space_group": "P4mm", "property": "plasma frequency and Fermi velocity", "method": {"name": "r²SCAN", "program": "The DFT code and BoltzTraP2 26.3.1", "known_error": "In our tests on 28 metals, its plasma frequencies missed the measured ones by 13% in the median and were mostly too high, most of all in the magnets Fe and FeSn, at 1.7 and 2.6 times the measured."}, "notes": ["BoltzTraP2 interpolated the bands from 576 irreducible k-points. The sums over the Fermi surface are at 300 K, without spin–orbit coupling, averaged over magnetic domains. The plasma frequency is Drude's, unscreened. All electrons are taken to have one mean free path λ, which isn't calculated. Correlations that make electrons heavier are left out.", "These are the figures of the magnetic order that is given, and can change much with that order.", "The remaining notes are on the crystal's structure and ground state.", "r²SCAN can give a metal moments that are too large, or that the real one lacks, and can choose the wrong order."], "values": {"plasma_frequency_eV": 2.32, "rms_fermi_velocity_1e5_m_per_s": 2.95, "resistivity_times_mean_free_path_1e-16_ohm_m2": 28.2, "lowest_plasma_frequency_eV": 1.5, "highest_plasma_frequency_eV": 2.63, "resistivity_times_mean_free_path_along_best_axis_1e-16_ohm_m2": 22.2, "resistivity_times_mean_free_path_along_worst_axis_1e-16_ohm_m2": 61.5}, "structure": {"cell": {"a": 3.754, "c": 9.184}, "sites": [["La", "1a", 0, 0, 0], ["Y", "1a", 0, 0, 0.4568], ["Y", "1b", 0.5, 0.5, 0.7193], ["Mg", "1b", 0.5, 0.5, 0.243]], "relaxed_in": "r²SCAN", "starting_structure": "a calculated one from the Alexandria database"}, "ground_state": {"method": "r²SCAN", "program": "dft", "energy_above_hull_meV_per_atom": 33, "magnetic_order": "antiferromagnetic"}, "notes_on_the_results": {"notes": ["The plasma frequency is 2.63 eV in the ab plane and 1.50 along c, with a root mean square of 2.32. On their own k-mesh, these sums have 0.76 states per eV and atom at the Fermi level.", "The resistivity times λ is 22.2 × 10⁻¹⁶ Ω m² in the ab plane and 61.5 along c, with a harmonic mean of 28.2."]}, "run_times": {"this_property": ["r²SCAN single point with band energies, 5 runs (8 atoms, 980 k-points, spin-polarised): from 1.7 min to 3.6 min (both of those: bands at 320 k-points) on 16 vCPUs (Intel Xeon), summing to 13 min.", "BoltzTraP2, band interpolation and Boltzmann transport, 3 runs (8 atoms, 14 bands): from 4 s (84 irreducible k-points) to 5 s (576 irreducible k-points) on 4 vCPUs (AMD EPYC), summing to 13 s.", "Together these used 3.6 vCPU-hours."]}}